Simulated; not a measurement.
{"material": "amorphous Ge₂₆S₇₄", "nominal_atomic_percent": {"Ge": 26.0, "S": 74.0}, "how_its_cells_were_made": "A learned potential (a NEP) cooled 6 melts of about 100 atoms (starting temperature 1200 K) at 0.7 K/ps, under 0.3 GPa, and another, PET-MAD, annealed them. VASP, in r²SCAN+rVV10 without spin, then relaxed each glass's atoms and volume at 0 K. The melts were cooled under a load, which was chosen to bring six trial glasses near their measured densities. So fast a quench leaves more disorder than a real glass has, and the composition may really crystallise or unmix.", "cell": "Number 3 of 6. One cell's values scatter about the glass's.", "atoms_in_the_cell": {"Ge": 26, "S": 74}, "structure": {"method": "A learned potential's quench, last relaxed in r²SCAN+rVV10 by our DFT code.", "cubic_cell_side_angstrom": 14.032, "positions_angstrom": {"Ge": [[8.89, 0.59, 12.75], [13.55, 9.97, 6.71], [9.6, 3.7, 13.02], [13.64, 1.32, 5.2], [1.9, 7.42, 5.5], [0.26, 3.28, 7.8], [11.36, 9.57, 4.1], [7.48, 3.24, 4.59], [8.43, 4.26, 2.0], [0.91, 13.8, 2.14], [1.66, 8.44, 11.86], [8.03, 9.81, 5.77], [3.61, 12.15, 2.7], [0.04, 6.64, 0.2], [1.25, 11.13, 9.59], [3.25, 3.92, 9.48], [4.72, 10.3, 12.37], [6.72, 10.76, 2.54], [5.71, 3.35, 7.91], [5.76, 12.46, 5.39], [7.74, 0.82, 7.08], [3.13, 5.79, 1.93], [10.7, 8.09, 7.04], [4.53, 7.92, 4.31], [2.47, 4.86, 12.76], [11.74, 1.28, 8.17]], "S": [[4.2, 0.25, 2.27], [0.81, 13.68, 4.32], [7.92, 13.07, 11.4], [5.27, 10.03, 10.21], [3.17, 12.27, 9.94], [2.59, 8.96, 4.04], [9.16, 5.91, 13.2], [11.11, 6.2, 8.1], [3.94, 4.46, 0.36], [6.77, 8.9, 4.05], [9.13, 13.26, 7.86], [0.36, 4.61, 13.41], [6.69, 2.94, 2.53], [8.93, 4.88, 4.1], [7.61, 5.76, 0.54], [1.43, 4.97, 8.68], [10.16, 0.21, 9.37], [5.61, 0.27, 6.58], [12.28, 0.03, 6.43], [6.68, 11.1, 6.92], [10.09, 6.4, 9.92], [8.48, 8.25, 7.24], [0.99, 13.28, 12.04], [13.72, 12.2, 10.83], [5.82, 8.61, 13.43], [10.99, 7.87, 1.08], [4.69, 10.41, 1.75], [0.89, 11.53, 7.42], [2.54, 10.17, 12.91], [1.39, 2.25, 6.2], [11.5, 5.73, 11.25], [5.25, 12.34, 13.23], [0.24, 7.84, 6.89], [10.87, 3.26, 7.56], [2.57, 0.99, 1.23], [8.7, 1.49, 5.21], [3.87, 2.12, 8.33], [11.72, 9.62, 1.89], [13.11, 0.31, 1.0], [5.09, 6.69, 2.57], [5.74, 3.98, 5.77], [3.99, 6.94, 6.24], [11.17, 7.53, 4.91], [10.98, 0.83, 12.45], [1.86, 7.46, 1.19], [5.13, 5.1, 9.19], [6.96, 12.74, 3.54], [13.24, 10.63, 4.62], [7.76, 2.54, 12.53], [2.97, 3.1, 11.52], [10.18, 3.25, 1.11], [2.31, 4.54, 3.61], [9.64, 10.93, 4.75], [11.64, 9.94, 7.87], [0.86, 5.71, 4.47], [13.52, 1.93, 9.37], [12.42, 2.31, 3.57], [9.36, 12.37, 1.25], [8.26, 0.02, 0.86], [7.57, 2.39, 8.66], [5.92, 13.45, 11.64], [1.64, 11.7, 1.85], [13.64, 8.19, 12.71], [6.38, 7.51, 11.75], [2.29, 14.01, 10.67], [7.05, 8.98, 10.54], [12.31, 6.38, 1.58], [2.99, 6.66, 11.56], [8.22, 10.69, 0.89], [3.71, 11.85, 4.94], [1.45, 8.93, 9.7], [11.86, 0.58, 2.62], [11.24, 3.66, 11.51], [12.51, 3.87, 6.49]]}}, "density": {"method": "The volume that VASP's r²SCAN+rVV10 gave after the learned potential's quench.", "known_error": "It was about 4% under the measured density in 32 chalcogenide glasses and films.", "g_per_cm3": 2.56}, "thermal_conductivity": {"method": "Calculated by the harmonic theory of Allen and Feldman, in r²SCAN+rVV10 without spin, by our plane-wave PAW DFT code. That relaxed the cell's atoms again at its volume, to 0.003 eV/Å, and found its force constants by perturbation theory, at 300 eV and Γ. They were interpolated to 4×4×4 wavevectors, with the long-ranged forces of the Born charges. A mode's diffusivity sums its couplings to the others by the heat flux, and we gave that sum's delta function a Gaussian's standard deviation of 0.65 meV, which is four spacings of the lower half of the modes. The modes have Bose–Einstein statistics, and the structure is frozen at every temperature. Anharmonicity, the long free paths of sound waves, any electrons' heat and a film's interfaces are left out.", "known_error": "It usually reads low, and it failed its check on changes. For about 35 chalcogenide glasses and films at room temperature, it gave a median of about 0.75 of the measured value, and 0.6 to 1.15 for eight in ten. Most bulk selenides read about 0.7, as did Ge₂Sb₂Te₅, the best-measured film, while one laboratory's films and two Te-rich glasses mostly read high. It followed the changes among bulk Ge–Ga–Se glasses, but among like tellurides it did worse than assuming none. Other temperatures are unchecked, and many such glasses soften or crystallise below 600 K.", "at_300_k_w_per_m_k": 0.188, "along_x_y_and_z_at_300_k_w_per_m_k": [0.192, 0.153, 0.22], "by_temperature_w_per_m_k": {"100 K": 0.152, "150 K": 0.17, "200 K": 0.179, "250 K": 0.185, "300 K": 0.188, "400 K": 0.192, "500 K": 0.194, "600 K": 0.195}}, "dielectric_response": {"method": "Perturbation theory in r²SCAN+rVV10 by our DFT code, on one shifted k-point, with the ions' part from the harmonic modes at Γ. One soft mode can dominate that part in a cell.", "known_error": "These weren't checked against measurements, and defect levels in a quenched cell's gap can inflate them. In 99 chalcogenide cells the electronic constant was a median 6% above that of a method in VASP, and the static one 9%.", "electronic_dielectric_constant": 4.6, "static_dielectric_constant": 6.39, "mean_born_charges_e": {"Ge": 2.5, "S": -0.88}}, "run_times": ["r²SCAN+rVV10 relaxation, perturbation theory with a field and Allen–Feldman sums in our DFT code (100 atoms): 639 s on 16 vCPUs (AMD EPYC)."]}